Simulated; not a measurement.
{"formula": "Y4In2O", "space_group": "I4/mmm", "property": "surface energy and work function", "of": {"face": "(1 0 3)", "termination": "half a plane of Y, with In at 1.45 Å beneath it as cut"}, "method": {"name": "r²SCAN on a slab", "program": "dft", "known_error": "In our r²SCAN tests, work functions were 0.2 eV too low on average and up to 0.7 (37 faces of 16 crystals), and five elements' mean surface energies within 21% of measurement; compounds' are untested."}, "notes": ["The surface stress is rough: in our test on one face of a metal, it went from 0.8 to 1.9 N/m with the mesh and the thickness.", "The cut leaves half of one plane on each side, and a face that ends in a whole plane can have very different values.", "The slab is bare and stoichiometric. A learned potential (PET-OMat) chose its cut and starting positions, from which r²SCAN relaxed it. A reconstruction may have been missed, and no other thickness was tried."], "caution": "Some of these results are doubtful; see the notes after them.", "values": {"surface_energy_J_per_m2": 1.19, "work_function_eV": 2.67, "tensile_surface_stress_averaged_over_directions_N_per_m": 0.0, "outer_atoms_move_out_from_slab_middle_A": {"Y": {"least": -0.74, "greatest": -0.14}}}, "structure": {"cell": {"a": 4.631, "c": 16.449}, "sites": [["Y", "4c", 0, 0.5, 0], ["Y", "4e", 0, 0, 0.1691], ["In", "4e", 0, 0, 0.3619], ["O", "2a", 0, 0, 0]], "relaxed_in": "r²SCAN", "starting_structure": "a calculated one from the Alexandria database", "slab": {"atoms": 56, "thickness_A": 14.2, "surface_cell": {"a": 9.26, "b": 11.01, "gamma": 102.1}}}, "ground_state": {"method": "r²SCAN", "program": "dft", "energy_above_hull_meV_per_atom": 49, "magnetic_order": "none"}, "notes_on_the_results": {"notes": ["The cut breaks 20.1 Y–Y (3.27 to 3.62 Å), 16.0 Y–In (3.24 to 3.31 Å) and 6.0 Y–O (2.32 to 2.78 Å) bonds per nm², for the two new faces together.", "Another cut of this face gives 1.21 J/m², as the mean of its two sides.", "Another cut of this face, which the learned potential puts about as low or lower, wasn't calculated to the end or failed a check.", "The remaining notes are on the crystal's structure and ground state.", "Another structure of this formula, one from Alexandria in space group P2_1/m, lies 9 meV per atom below the crystal.", "The ground state's bands, in r²SCAN, touch or overlap only slightly, and that functional can close a real gap."]}, "run_times": {"this_property": ["The learned potential PET-OMat, first guess at the structure, which DFT may not use (7 atoms): 15 s on 4 vCPUs (AMD EPYC).", "The learned potential PET-OMat, screening and relaxations of candidate slabs, 3 runs (at most 112 atoms): from 41 s (1 face) to 4.7 min (14 faces) on 16 vCPUs (AMD EPYC), summing to 6.5 min.", "r²SCAN relaxation in a fixed cell, 6 runs (cell with vacuum): from 26 s (14 atoms, 64 k-points, 5 steps) to 3.8 min (56 atoms, 16 k-points, 6 steps) on 16 vCPUs (Intel Xeon), summing to 13 min.", "r²SCAN single point, 4 runs: from 46 s (14 atoms, 144 k-points, cell with vacuum) to 66 s (7 atoms, 1,260 k-points) on 4 vCPUs (Intel Xeon), summing to 3.9 min.", "r²SCAN single point, 8 runs: from 28 s (14 atoms, 720 k-points) to 3.3 min (42 atoms, 48 k-points, cell with vacuum) on 16 vCPUs (Intel Xeon), summing to 14 min.", "r²SCAN single point with band energies (14 atoms, 144 k-points, bands at 17 k-points, cell with vacuum): 32 s on 16 vCPUs (Intel Xeon).", "Together these used 9.3 vCPU-hours.", "These runs were for 6 cuts of its faces together."]}}